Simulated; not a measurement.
{"formula": "ZrSi", "space_group": "Cmcm", "property": "phonon spectrum", "method": {"name": "harmonic phonons by finite displacements in r²SCAN", "program": "The DFT code for the forces and phonopy 4.13 for the interpolation, with our own scripts for the force constants and sums", "known_error": "In our tests on crystals that r²SCAN makes metals without moments, the entropy at 298 K was typically 2% from the measured one and at worst 13% too low (13 crystals), the highest optical frequency at Γ, without any longitudinal shift, typically 4% and at worst 14% (14), and the zone's boundary wasn't tested."}, "notes": ["The force constants are from frozen waves at 12 distinct wavevectors, on a superlattice that is at least 10 Å across.", "The electrons are smeared by 0.15 eV, which weakens any anomaly that comes from the Fermi surface.", "The sums over the modes are given whether or not the crystal survives to each temperature, and leave out anharmonicity, thermal expansion and the electrons' part.", "The k-points can move a metal's low modes far: in our tests a denser mesh raised one by half in one metal, and made a large imaginary one real in another.", "An instability that the Fermi surface causes between the calculated wavevectors could be missed, as could a weak one to a uniform strain.", "The Debye temperature is that of a Debye spectrum with the same mean frequency, and can lie far from the usual one, which rests on the sound waves.", "The dispersion's lines are in the reciprocal axes of the conventional cell, and run from Γ up to the wave that doubles the primitive cell. A point with * is interpolated, which is least sure for the lowest branches, and can make a real mode imaginary.", "Wavevectors q are in the reciprocal axes of the conventional cell."], "structure": {"cell": {"a": 3.768, "b": 9.945, "c": 3.761}, "sites": [["Zr", "4c", 0, 0.1451, 0.25], ["Si", "4c", 0, 0.4221, 0.25]], "relaxed_in": "r²SCAN", "starting_structure": "a measured one from the Crystallography Open Database"}, "values": {"has_imaginary_modes": false, "highest_frequency_cm-1": 420, "optical_frequencies_at_gamma_cm-1": [162, 163, 198, 307, 311, 319, 354, 369, 401], "frequencies_at_zone_boundary_cm-1": {"q = (1, 0, 0)": [104, 107, 130, 143, 188, 199, 286, 311, 314, 339, 374, 411], "q = (1/2, 1/2, 0)": [149, 174, 175, 187, 196, 198, 280, 280, 333, 337, 373, 397], "q = (0, 0, 1/2)": [152, 152, 186, 186, 206, 206, 287, 287, 308, 308, 411, 411], "q = (1/2, 1/2, 1/2)": [158, 158, 169, 169, 190, 190, 290, 290, 350, 350, 408, 408], "q = (1, 0, 1/2)": [182, 182, 190, 190, 200, 200, 289, 289, 304, 304, 410, 410]}, "dispersion_cm-1": {"(ζ, 0, 0)": {"ζ = 0": [0, 0, 0, 162, 163, 198, 307, 311, 319, 354, 369, 401], "ζ = 1/4*": [86, 109, 132, 177, 183, 193, 293, 299, 327, 348, 370, 400], "ζ = 1/2": [151, 173, 179, 191, 192, 195, 277, 279, 334, 339, 372, 399], "ζ = 3/4*": [144, 148, 156, 161, 189, 195, 279, 297, 324, 338, 374, 405], "ζ = 1": [104, 107, 130, 143, 188, 199, 286, 311, 314, 339, 374, 411]}, "(0, ζ, 0)": {"ζ = 0": [0, 0, 0, 162, 163, 198, 307, 311, 319, 354, 369, 401], "ζ = 1/4*": [32, 34, 65, 161, 163, 197, 307, 310, 318, 352, 373, 403], "ζ = 1/2": [62, 65, 123, 155, 159, 198, 304, 310, 317, 347, 378, 407], "ζ = 3/4*": [89, 93, 142, 151, 168, 200, 294, 310, 315, 342, 376, 410], "ζ = 1": [104, 107, 130, 143, 188, 199, 286, 311, 314, 339, 374, 411]}, "(0, 0, ζ)": {"ζ = 0": [0, 0, 0, 162, 163, 198, 307, 311, 319, 354, 369, 401], "ζ = 1/8*": [45, 53, 74, 170, 171, 195, 301, 309, 316, 349, 370, 407], "ζ = 1/4*": [88, 105, 137, 187, 187, 190, 292, 303, 309, 337, 379, 417], "ζ = 3/8*": [125, 152, 166, 194, 197, 202, 287, 293, 304, 321, 394, 420], "ζ = 1/2": [152, 152, 186, 186, 206, 206, 287, 287, 308, 308, 411, 411]}}, "density_of_states": {"bin_width_cm-1": 25, "percent_of_modes": [0, 0, 1, 1, 3, 5, 15, 23, 1, 0, 1, 13, 8, 11, 2, 5, 9]}, "mean_frequency_cm-1": 253, "mean_frequency_by_element_cm-1": {"Zr": 184, "Si": 323}, "debye_temperature_of_the_mean_frequency_K": 486, "widest_gap_cm-1": 65, "branch_groups": [{"branches": 6, "range_cm-1": [0, 206], "kinetic_energy_percent": {"Zr": 90, "Si": 10}}, {"branches": 4, "range_cm-1": [271, 354], "kinetic_energy_percent": {"Si": 87, "Zr": 13}}, {"branches": 2, "range_cm-1": [369, 420], "kinetic_energy_percent": {"Si": 96}}], "zero_point_energy_meV_per_atom": 47.1, "vibrational_free_energy_meV_per_atom": {"50 K": 47, "100 K": 46, "200 K": 35, "298 K": 15, "600 K": -87, "1000 K": -280}, "vibrational_entropy_J_per_K_mol_atoms": {"50 K": 0.9, "100 K": 5.2, "200 K": 15.4, "298 K": 23.6, "600 K": 39.8, "1000 K": 52.2}, "isochoric_heat_capacity_J_per_K_mol_atoms": {"50 K": 2.8, "100 K": 10.3, "200 K": 18.8, "298 K": 21.8, "600 K": 24.1, "1000 K": 24.6}, "isochoric_specific_heat_at_298_K_J_per_g_K": 0.365, "mean_on_site_force_constant_N_per_m": {"Zr": 198, "Si": 181}, "rms_displacement_along_one_axis_at_298_K_Å": {"Zr": 0.058, "Si": 0.065}, "rms_displacement_along_one_axis_at_0_K_Å": {"Zr": 0.033, "Si": 0.045}, "rms_displacement_by_axis_at_298_K_Å": {"Zr": {"a": 0.059, "b": 0.056, "c": 0.058}, "Si": {"a": 0.067, "b": 0.065, "c": 0.062}}}, "ground_state": {"method": "r²SCAN", "program": "dft", "energy_above_hull_meV_per_atom": 0, "magnetic_order": "none"}, "notes_on_the_results": {"notes": ["The zone's boundary is listed only where a wave doubles the cell. The softest mode there has 72% of its kinetic energy on Zr and 28% on Si, and moves the atoms mostly along c. Si moves furthest."]}, "run_times": {"this_property": ["r²SCAN single point (4 atoms, 2,048 k-points): 13 s on 4 vCPUs (AMD EPYC).", "r²SCAN single point, 42 runs: from 14 s (4 atoms, 2,048 k-points) to 95 s (16 atoms, 512 k-points) on 16 vCPUs, summing to 37 min.", "phonopy, phonon spectrum and thermal properties from given force constants (4 atoms): 1 s on 4 vCPUs (Intel Xeon).", "phonopy, phonon density of states from given force constants (4 atoms): 1 s on 4 vCPUs (Intel Xeon).", "phonopy, phonon dispersion from given force constants (4 atoms): 1 s on 4 vCPUs (Intel Xeon).", "Together these used 9.8 vCPU-hours."]}}